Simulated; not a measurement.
{"formula": "Na2Mn2Cl7", "space_group": "C2/m", "property": "band gap", "method": {"name": "HSE06, without phonons or spin–orbit coupling", "program": "dft", "known_error": "We have no test on such magnets, and in our tests on 44 magnetic insulators of 3d metals HSE06 missed the measured gap by 0.7 eV on average."}, "notes": ["Whether the gap is direct is judged in the zone of the magnetic cell, which is twice as large as the crystal's primitive cell and folds its bands.", "The remaining notes are on the crystal's structure and ground state.", "r²SCAN+U+rVV10 can choose the wrong magnetic order, or give one to a crystal that really has none."], "caution": "The crystal's structure or ground state is in some doubt; see the notes after the results.", "structure": {"cell": {"a": 7.77, "b": 11.742, "c": 6.501, "beta": 95.47}, "sites": [["Na", "4g", 0, 0.3029, 0], ["Mn", "4i", 0.2774, 0, 0.376], ["Cl", "2c", 0, 0, 0.5], ["Cl", "4i", 0.4239, 0, 0.732], ["Cl", "8j", 0.2362, 0.1816, 0.2437]], "relaxed_in": "r²SCAN+U+rVV10 (U = 1.7 eV on Mn)", "starting_structure": "a calculated one from the Alexandria database"}, "values": {"band_gap_eV": 1.2, "gap_type": "indirect, but nearly direct", "least_direct_gap_eV": 1.22, "sizes_of_the_largest_moments_within_atomic_spheres_μB": {"Mn": 4.08}}, "ground_state": {"method": "r²SCAN+U+rVV10", "program": "dft", "energy_above_hull_meV_per_atom": 76, "band_gap_eV": 0.79, "magnetic_order": "antiferromagnetic", "kind_of_order_is_decided_in_this_method": false}, "notes_on_the_results": {"notes": ["The remaining notes are on the crystal's structure and ground state.", "The magnetic order is undecided, since the lowest states are too close to rank with confidence.", "The gap depends on the order: in r²SCAN+U+rVV10 and on the same k-points, another state, with a net moment of 9.0 μB per formula unit, has a gap that is 0.25 eV narrower."]}, "run_times": {"this_property": ["HSE06 single point with band energies (22 atoms, 18 k-points, bands at 8 k-points, spin-polarised): 80 s on 32 vCPUs (Intel Xeon).", "PBEsol+U single point (22 atoms, 4 k-points, spin-polarised): 10 s on 4 vCPUs (Intel Xeon).", "HSE06 single point (22 atoms, 18 k-points, spin-polarised): 39 s on 32 vCPUs (Intel Xeon).", "Together these used 64 vCPU-minutes."]}}